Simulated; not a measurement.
{"formula": "Sr3Pt2Sn2", "space_group": "Pbcm", "property": "relaxed structure and formation energy", "method": {"name": "r²SCAN", "program": "our DFT code", "known_error": "On alloys and other crystals with few anions or none in our tests, it missed measured formation enthalpies by 0.05 eV per atom and volumes by 1.5% on average. Its competing phases and elements may have used any of our builds. Put on one zero, their energies agreed within 0.13 meV per atom in nine of ten, but about one magnetic run in fifty ended in another state."}, "notes": ["A learned potential took the relaxation's first steps, and DFT finished it. No distortion of lower symmetry was looked for, except any that an order of spins or orbitals brings, so the crystal may be unstable against one.", "The values with spin–orbit coupling rest on a further run, with no atom moved. All the others leave it out. In our tests on six compounds, our DFT code and VASP differed by 0.01 eV per atom on average in the coupling's effect on the formation energy.", "The hull is built from a list of measured and predicted phases of these elements, in the same method. Most of those were relaxed by a learned potential and then loosely by DFT, which in a few left the potential's cell as it was.", "In our tests the cohesive energies of 22 transition metals missed by 0.4 eV per atom on average, and a compound carries its elements' errors in proportion.", "The states at the Fermi level are averaged over about 0.1 eV.", "A label such as Sr1 counts that element's sites, in the structure's order.", "The formation energy is relative to fcc Sr (ferromagnetic in r²SCAN, unlike the real metal; the moments lower that metal by about 8 meV per Sr atom), fcc Pt and grey Sn.", "Our list of phases has no other structure of this formula, so none was compared.", "r²SCAN puts grey tin, the reference for Sn, about 0.1 eV per atom too far below white tin, the metal (against the real difference in Mehl et al., arXiv:2010.07168). So a metal's formation energy can be about 0.1 eV too high for each Sn atom, as our fit to measured intermetallics also finds, with a wide scatter. That changes its energy above the hull only where elemental Sn is a competing phase."], "values": {"formation_energy_eV_per_atom": -0.925, "energy_above_hull_meV_per_atom": 0, "cohesive_energy_eV_per_atom": 4.25, "band_gap_eV": 0.0, "states_at_fermi_level_per_eV_per_atom": 0.36, "unenhanced_sommerfeld_coefficient_mJ_per_K2_per_mol_of_atoms": 0.86, "density_g_per_cm3": 7.66, "volume_Å3_per_atom": 27.57, "magnetic_order": "none", "formation_energy_with_spin_orbit_eV_per_atom": -0.903, "band_gap_with_spin_orbit_eV": 0.0, "states_at_fermi_level_with_spin_orbit_per_eV_per_atom": 0.37, "dimensions_of_bonding": 3, "is_polar": false, "nearest_neighbours_Å": {"Pt–Sn": 2.74, "Sr–Pt": 3.1, "Sr–Sn": 3.26}, "neighbours": {"Sr1": "5 Sn at 3.26 to 3.56 Å, 4 Pt (2 at 3.40 and 2 at 3.42 Å) and 6 Sr (2 at 3.95, 2 at 3.96 and 2 at 4.03 Å)", "Sr2": "4 Pt at 3.10 to 3.51 Å, 5 Sn at 3.38 to 3.71 Å and 5 Sr at 3.78 to 4.03 Å", "Pt": "3 Sn (1 at 2.74, 1 at 2.76 and 1 at 2.80 Å), 1 Pt at 2.94 Å and 6 Sr at 3.10 to 3.51 Å", "Sn1": "4 Pt (2 at 2.76 and 2 at 2.80 Å) and 8 Sr at 3.53 to 3.71 Å [distorted icosahedron]", "Sn2": "2 Pt at 2.74 Å (115° apart) and 7 Sr at 3.26 to 3.43 Å"}, "lowest_mixture_of_other_formulas": [{"formula": "Sr2Pt2Sn", "space_group": "C2/c", "share_of_atoms": 0.714, "formation_energy_eV_per_atom": -0.956, "structure_is_from": "OQMD"}, {"formula": "SrSn", "space_group": "Cmcm", "share_of_atoms": 0.286, "formation_energy_eV_per_atom": -0.795, "structure_is_from": "the Materials Project"}], "energy_above_that_mixture_meV_per_atom": -16}, "structure": {"cell": {"a": 6.122, "b": 8.852, "c": 14.246}, "sites": [["Sr", "4d", 0.1458, 0.2506, 0.25], ["Sr", "8e", 0.3534, 0.6072, 0.0987], ["Pt", "8e", 0.1154, 0.5331, 0.588], ["Sn", "4c", 0.1343, 0.25, 0], ["Sn", "4d", 0.3393, 0.9036, 0.25]], "relaxed_in": "r²SCAN", "before_relaxation": {"source": "a calculated one from the Alexandria database", "space_group": "Pbcm", "cell": {"a": 6.154, "b": 8.911, "c": 14.304}, "sites": [["Sr", "4d", 0.1442, 0.2498, 0.25], ["Sr", "8e", 0.3529, 0.6064, 0.0991], ["Pt", "8e", 0.1184, 0.533, 0.5885], ["Sn", "4c", 0.1339, 0.25, 0], ["Sn", "4d", 0.343, 0.9025, 0.25]]}}, "notes_on_the_results": {"notes": ["The relaxed crystal is itself among the listed phases, one from Alexandria.", "No lower state came from starting with parallel or opposed spins."]}, "run_times": {"relaxation_and_ground_state": ["The learned potential PET-MAD, first guess at the structure, which DFT may not use (28 atoms): 13 s on 4 vCPUs (AMD EPYC).", "Our DFT code, r²SCAN single point (28 atoms, 12 k-points, spin-polarised): 74 s on 4 vCPUs (Intel Xeon).", "Our DFT code, r²SCAN single point, 10 runs: from 8 s (28 atoms, 48 k-points, light settings) to 44 s (28 atoms, 48 k-points, spin-polarised, light settings) on 16 vCPUs, summing to 6.0 min.", "Our DFT code, r²SCAN relaxation (28 atoms, 48 k-points, 6 steps): 54 s on 16 vCPUs (Intel Xeon).", "Our DFT code, r²SCAN single point with band energies (28 atoms, 60 k-points, bands at 84 k-points): 74 s on 16 vCPUs (Intel Xeon).", "Our DFT code, r²SCAN single point with density of states (28 atoms, 30 k-points, 240-point k-mesh for the density of states): 72 s on 16 vCPUs (Intel Xeon).", "Our DFT code, r²SCAN+SOC single point with density of states (28 atoms, 30 k-points, 240-point k-mesh for the density of states): 3.4 min on 16 vCPUs (Intel Xeon).", "Together these used 3.5 vCPU-hours."]}}